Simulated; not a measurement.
{"formula": "RbPdF5", "space_group": "Imma", "property": "band gap", "method": {"name": "HSE06, without phonons or spin–orbit coupling, but for the values that name the coupling", "program": "dft", "known_error": "We have no test on such crystals, and in our tests on nine compounds of Pd, Pt or Ir without moments, none an oxide, fluoride or chloride, HSE06 missed the measured gap by 0.3 eV on average, either way."}, "structure": {"cell": {"a": 7.429, "b": 8.129, "c": 8.008}, "sites": [["Rb", "4e", 0, 0.25, 0.7216], ["Pd", "4c", 0.25, 0.25, 0.25], ["F", "4e", 0, 0.25, 0.3287], ["F", "8g", 0.25, 0.0158, 0.25], ["F", "8i", 0.1979, 0.25, 0.0174]], "relaxed_in": "r²SCAN", "starting_structure": "a calculated one from the Alexandria database"}, "values": {"band_gap_eV": 2.08, "gap_type": "direct", "valence_top_at": "Γ", "conduction_bottom_at": "Γ", "least_direct_gap_eV": 2.08, "band_gap_with_spin_orbit_eV": 2.09}, "ground_state": {"method": "r²SCAN", "program": "dft", "energy_above_hull_meV_per_atom": 68, "band_gap_eV": 0.46, "magnetic_order": "none"}, "notes_on_the_results": {"notes": ["The gap with spin–orbit coupling is HSE06's, plus the 0.01 eV that the coupling adds to the gap in r²SCAN on this structure.", "The remaining notes are on the crystal's structure and ground state.", "The crystal lies 68 meV per atom above another structure of this formula, one built by analogy in space group P2_12_12_1."]}, "run_times": {"this_property": ["HSE06 single point (14 atoms, 4×4×4 k-mesh): 25 s on 16 vCPUs (Intel Xeon).", "r²SCAN+SOC single point with band energies (14 atoms, 4×4×4 k-mesh, with a search for the band edges over many further k-points): 28 s on 16 vCPUs (Intel Xeon).", "Together these used 14 vCPU-minutes.", "Of these, the runs added for a study of the band edges with spin–orbit coupling (methods run: r²SCAN+SOC) used 7.5 vCPU-minutes.", "A calculation may also rest on runs that weren't added for it."]}}